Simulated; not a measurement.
{"formula": "CoTa2F12", "space_group": "P-1", "property": "magnetic ordering temperature, exchange couplings and magnons", "method": {"name": "r²SCAN+U+rVV10 (U = 2.3 eV on Co) fit to collinear orders' energies, with a classical Monte Carlo", "program": "The DFT code and UppASD 6.0.2", "known_error": "On oxides and fluorides with a U it was mostly too low, and came within a quarter of the measured ordering temperature for 7 of 9 in our first test but only 1 of 11 in a second, where it gave 0.1 to 2 times the measured one, and it was far too high for a ferromagnetic iodide."}, "notes": ["These values belong to the calculated collinear order, which may well not be the real one, and another order would have others.", "The couplings are from the energies of collinear orders, with the relaxed crystal held. 14 runs were made, in cells of up to 30 atoms. The k-meshes have 24 to 36 points.", "The model leaves out anisotropy, which can hold a collinear order against a small gain.", "The Curie–Weiss temperature is much rougher than an ordering temperature, and can have the wrong sign where couplings compete.", "A coupling's neighbours are the number of such pairs that an atom of its first site has, on average.", "With the same couplings, quantum spins S would have mean-field and Curie–Weiss temperatures (S + 1)/S times as large as these classical ones.", "With a U the couplings and magnons may still be too strong. Classical spins order too low, which can hide that in the temperature.", "The values leave out spin–orbit coupling.", "The remaining notes are on the crystal's structure and ground state.", "In our tests on five chlorides and bromides, the gap in r²SCAN with a U was up to 1.5 eV too narrow. We have tested no fluoride, whose gap may be several eV too narrow.", "r²SCAN+U+rVV10 can choose the wrong magnetic order, or give one to a crystal that really has none."], "caution": "Some of these results are doubtful; see the notes after them.", "structure": {"cell": {"a": 4.928, "b": 5.356, "c": 8.701, "alpha": 74.64, "beta": 90.34, "gamma": 63.88}, "sites": [["Co", "1a", 0, 0, 0], ["Ta", "2i", 0.2627, 0.5161, 0.7289], ["F", "2i", 0.0299, 0.263, 0.4502], ["F", "2i", 0.0078, 0.7377, 0.8673], ["F", "2i", 0.0664, 0.2644, 0.8028], ["F", "2i", 0.4536, 0.7413, 0.0673], ["F", "2i", 0.4541, 0.7503, 0.7096], ["F", "2i", 0.463, 0.7359, 0.3708]], "relaxed_in": "r²SCAN+U+rVV10 (U = 2.3 eV on Co)", "starting_structure": "a guess, made by putting other elements into another crystal's structure, and relaxing or resizing it with learned potentials"}, "values": {"curie_temperature_K": null, "mean_field_temperature_K": 0.43, "curie_weiss_temperature_K": 0.43, "model_keeps_the_order": false, "magnon_bandwidth_meV": null, "mean_spins_with_what_they_induce_μB": {"Co": 3.0}, "chief_couplings": [{"pair": "Co–Co", "distance_Å": 4.93, "neighbours": 2, "J_meV": 0.0}, {"pair": "Co–Co", "distance_Å": 5.36, "neighbours": 2, "J_meV": 0.03}, {"pair": "Co–Co", "distance_Å": 5.45, "neighbours": 2, "J_meV": 0.03}, {"pair": "Co–Co", "distance_Å": 8.7, "neighbours": 2, "J_meV": 0.0}, {"pair": "Co–Co", "distance_Å": 8.96, "neighbours": 2, "J_meV": 0.0}]}, "ground_state": {"method": "r²SCAN+U+rVV10", "program": "dft", "energy_above_hull_meV_per_atom": 0, "magnetic_order": "ferromagnetic", "kind_of_order_is_decided_in_this_method": false}, "notes_on_the_results": {"notes": ["They are fitted to E = −Σ J e·e over pairs of unit vectors, so a positive J favours parallel spins. There are 6 couplings, out to 9.0 Å, which take in those of longer bonds. Of the couplings, 1 is too small to tell from none, and taken as none. The fit has no separate term for 2 bonds within that reach. The fit misses the energies by 0.00 meV per spin, where those energies span 0.11 meV per spin.", "All of one atom's couplings add up to: Co +0.11 meV.", "Cooled in UppASD, the model ends in another collinear order, under 0.01 meV per spin below this order. That gain is 0.4% of the cooled state's energy. In that state the Co–Co pairs at 8.70 Å that are parallel in this order have a mean cosine of −1.00, and the Co–Co pairs at 8.96 Å that are parallel in this order have a mean cosine of −1.00.", "In a classical Monte Carlo (UppASD) the cooled state orders at 0.19 K, against 0.43 K in mean field. Since that state isn't the collinear order that was calculated, only the mean-field figure, which is nearly the same for both, is given as a value. In one direction its order has next to no stiffness, since its layers or chains are hardly coupled or since couplings cancel, and a lone layer or chain of such spins never quite orders. So the Monte Carlo's figure is only an estimate: the temperature at which the order spreads across the finite sample that was simulated, or across one of its layers. Whether and where the real crystal orders would depend on its anisotropy and on quantum fluctuations, which are left out.", "The remaining notes are on the crystal's structure and ground state.", "The magnetic order is undecided, since the lowest states are too close to rank with confidence."]}, "run_times": {"this_property": ["r²SCAN+U+rVV10 single point, 14 runs (30 atoms, spin-polarised): from 13 s (32 k-points) to 20 s (30 k-points) on 16 vCPUs (AMD EPYC), summing to 4.0 min.", "UppASD, classical Heisenberg Monte Carlo temperature scan with the model's ground state (1 spin and 5 couplings per cell, supercells of some thousands of spins): 33 s on 16 vCPUs (AMD EPYC).", "Together these used 72 vCPU-minutes."]}}